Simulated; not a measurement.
{"formula": "Ag3O2(SeO4)", "space_group": "Cmc2_1", "property": "band gap", "method": {"name": "HSE06, without phonons or spin–orbit coupling", "program": "dft", "known_error": "In our tests HSE06 left no gap in two magnets that are measured to have one of about 1 eV or more."}, "notes": ["The calculation keeps the crystal's symmetry, so it could miss a gap that needs orbitals or charges to order, or atoms to pair.", "The remaining notes are on the crystal's structure and ground state.", "Without a U, r²SCAN can turn an insulating oxide or halide with moments into a metal.", "r²SCAN can give a metal moments that are too large, or that the real one lacks, and can choose the wrong order."], "structure": {"cell": {"a": 8.808, "b": 11.22, "c": 5.705}, "sites": [["Ag", "4a", 0, 0.0248, 0], ["Ag", "8b", 0.2122, 0.3784, 0.017], ["Se", "4a", 0, 0.3376, 0.5055], ["O", "4a", 0, 0.2817, 0.7738], ["O", "4a", 0, 0.4835, 0.5062], ["O", "8b", 0.1528, 0.2878, 0.3627], ["O", "8b", 0.1606, 0.0131, 0.2537]], "relaxed_in": "r²SCAN", "starting_structure": "a calculated one from the Alexandria database"}, "values": {"band_gap_eV": 0.0, "sizes_of_the_largest_moments_within_atomic_spheres_μB": {"Ag": 0.25, "O": 0.23}}, "ground_state": {"method": "r²SCAN", "program": "dft", "energy_above_hull_meV_per_atom": 87, "band_gap_eV": 0.0, "magnetic_order": "antiferromagnetic"}, "notes_on_the_results": {"notes": ["The valence and conduction bands overlap, by at least 0.13 eV."]}, "run_times": {"this_property": ["HSE06 single point with band energies (20 atoms, 54 k-points, bands at 9 k-points, spin-polarised): 2.8 min on 16 vCPUs (AMD EPYC).", "PBEsol+U single point (20 atoms, 8 k-points, spin-polarised): 10 s on 4 vCPUs (AMD EPYC).", "HSE06 single point (20 atoms, 54 k-points, spin-polarised): 1.7 min on 16 vCPUs (AMD EPYC).", "Together these used 73 vCPU-minutes."]}}